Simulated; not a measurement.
{"formula": "Ba4Sn2O", "space_group": "P2_1/m", "property": "relaxed structure and formation energy", "method": {"name": "r²SCAN", "program": "dft", "known_error": "On alloys and other crystals with few anions or none in our tests, it missed measured formation enthalpies by 0.05 eV per atom and volumes by 1.5% on average. Its competing phases and elements may have used one too. Put on one zero, their energies agreed within 0.13 meV per atom in nine of ten, but about one magnetic run in fifty ended in another state."}, "notes": ["A learned potential took the relaxation's first steps, and DFT finished it. No distortion of lower symmetry was looked for, except any that an order of spins or orbitals brings, so the crystal may be unstable against one.", "The values with spin–orbit coupling rest on a further run, with no atom moved. All the others leave it out.", "The hull is built from a list of measured and predicted phases of these elements, in the same method. Most of those were relaxed by a learned potential and then loosely by DFT, which in a few left the potential's cell as it was.", "A label such as Ba1 counts that element's sites, in the structure's order.", "The formation energy is relative to bcc Ba, grey Sn and O₂ molecules.", "Our list of phases has no other structure of this formula, so none was compared."], "caution": "Some of these results are doubtful; see the notes after them.", "values": {"formation_energy_eV_per_atom": -1.311, "energy_above_hull_meV_per_atom": 90, "cohesive_energy_eV_per_atom": 3.81, "band_gap_eV": 0.0, "states_at_fermi_level_per_eV_per_atom": 0.13, "unenhanced_sommerfeld_coefficient_mJ_per_K2_per_mol_of_atoms": 0.3, "density_g_per_cm3": 4.83, "volume_Å3_per_atom": 39.4, "magnetic_order": "none", "formation_energy_with_spin_orbit_eV_per_atom": -1.314, "band_gap_with_spin_orbit_eV": 0.0, "states_at_fermi_level_with_spin_orbit_per_eV_per_atom": 0.13, "dimensions_of_bonding": 3, "is_polar": false, "nearest_neighbours_Å": {"Ba–O": 2.47, "Sn–Sn": 3.06}, "neighbours": {"Ba1": "1 O at 2.53 Å and 2 Sn at 3.53 and 3.62 Å [2 more Sn at 4.00 Å]", "Ba2": "1 O at 2.47 Å and 2 Sn at 3.67 and 3.90 Å [2 more Sn at 4.20 Å]", "Ba3": "1 O at 2.47 Å and 4 Sn at 3.61 to 3.68 Å", "Sn1": "1 Sn at 3.06 Å and 6 Ba at 3.53 to 3.68 Å [2 more Ba at 4.20 Å]", "Sn2": "1 Sn at 3.06 Å and 8 Ba at 3.61 to 4.00 Å", "O": "4 Ba (3 at 2.47 and 1 at 2.53 Å) [OBa₄ tetrahedron, angles 99 to 114°]"}, "shortest_distances_of_other_pairs_Å": {"Ba–Ba": 3.77}, "lowest_mixture_of_other_formulas": [{"formula": "Ba3SnO", "space_group": "Pm-3m", "share_of_atoms": 0.714, "formation_energy_eV_per_atom": -1.623, "structure_is_from": "the Materials Project"}, {"formula": "BaSn", "space_group": "Cmcm", "share_of_atoms": 0.286, "formation_energy_eV_per_atom": -0.846, "structure_is_from": "the Materials Project"}], "energy_above_that_mixture_meV_per_atom": 90}, "structure": {"cell": {"a": 8.376, "b": 7.612, "c": 8.923, "beta": 104.19}, "sites": [["Ba", "2e", 0.076, 0.25, 0.377], ["Ba", "2e", 0.5858, 0.25, 0.4387], ["Ba", "4f", 0.2723, 0.0026, 0.0656], ["Sn", "2e", 0.3591, 0.25, 0.7425], ["Sn", "2e", 0.9981, 0.25, 0.7585], ["O", "2e", 0.3152, 0.25, 0.2511]], "relaxed_in": "r²SCAN", "before_relaxation": {"source": "a calculated one from the Alexandria database", "space_group": "P2_1/m", "cell": {"a": 8.42, "b": 7.709, "c": 8.978, "beta": 104.13}, "sites": [["Ba", "2e", 0.0761, 0.25, 0.3775], ["Ba", "2e", 0.5873, 0.25, 0.4387], ["Ba", "4f", 0.2718, 0.0021, 0.0636], ["Sn", "2e", 0.3604, 0.25, 0.7427], ["Sn", "2e", 0.9981, 0.25, 0.7585], ["O", "2e", 0.3148, 0.25, 0.25]]}}, "notes_on_the_results": {"notes": ["The states at the Fermi level are averaged over about 0.1 eV. Its bands overlap so little that this average may be what gives it most of them, so they and the Sommerfeld coefficient are only rough.", "In a separate calculation of its elastic constants at 0 K, a strain lowered the structure's energy, so it came out mechanically unstable. These values are for it undistorted.", "No moments survive from a start with parallel spins.", "It has no gap, as the valence and conduction bands overlap, by at least 0.08 eV.", "With spin–orbit coupling it has no gap, as the valence and conduction bands overlap by at least 0.05 eV. Without it there is none, as they overlap by at least 0.08 eV. The two overlaps come from different k-points, so a change in them needn't all be the coupling's.", "Its bands, in r²SCAN, touch or overlap only slightly, and that functional can close a real gap."]}, "run_times": {"relaxation_and_ground_state": ["The learned potential PET-MAD, first guess at the structure, which DFT may not use (14 atoms): 12 s on 4 vCPUs (AMD EPYC).", "r²SCAN single point, 2 runs (14 atoms): 15 s (60 k-points, light settings) and 28 s (3×3×3 k-mesh, spin-polarised) on 4 vCPUs (AMD EPYC).", "r²SCAN single point (14 atoms, 60 k-points, spin-polarised, light settings): 13 s on 16 vCPUs (AMD EPYC).", "r²SCAN relaxation, 2 runs (14 atoms): 19 s (168 k-points, 2 steps) and 29 s (80 k-points, 6 steps) on 16 vCPUs (AMD EPYC).", "r²SCAN single point with band energies, 3 runs (14 atoms, 90 k-points): from 12 s (bands at 30 k-points) to 21 s (bands at 160 k-points) on 16 vCPUs (AMD EPYC), summing to 49 s.", "r²SCAN single point with density of states (14 atoms, 36 k-points, 288-point k-mesh for the density of states): 19 s on 16 vCPUs (AMD EPYC).", "r²SCAN+SOC single point with density of states (14 atoms, 36 k-points, 288-point k-mesh for the density of states): 5.1 min on 16 vCPUs (AMD EPYC).", "r²SCAN+SOC single point with band energies (14 atoms, 36 k-points, bands at 15 k-points): 28 s on 16 vCPUs (AMD EPYC).", "Together these used 2.1 vCPU-hours."]}}